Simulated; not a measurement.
{"formula": "Mn4Si5O15", "space_group": "P-1", "property": "orbital make-up of the electronic states", "method": {"name": "r²SCAN+U (U = 1.7 eV on Mn), with Löwdin's projections of the states", "program": "our DFT code", "known_error": "In our tests on eleven compounds of Cr to Ni, VASP's U, which acts on other orbitals than our DFT code's, gave the d states 1 to 9 points more of the valence edge, in one made the lowest empty state another band's, and moved the d states' centre up by up to 0.4 eV and the anion's p down by up to 0.6 in the five where those were compared, while another choice of orbitals often changes a share by 10 to 60% of itself."}, "notes": ["Our DFT code projects the states on free atoms' orbitals, made orthogonal by Löwdin's method, and our own script averages over energy, so counts and shares are approximate.", "A shell's centre is the mean energy of the middle 80% of its filled states, over all its element's atoms, and its marks are the means around their 10% and 90% points. Its count includes its share of the bonds, so a formally empty shell has one too.", "What a shell has below the lowest energy that is counted, as in the 2s bands of N, O and F, is left out, so its count can be short.", "Energies are from the valence-band top, and states are counted down to −12 eV. A shell may have gaps between its marks, so its centre is a mean and needn't be a level. Weight in a distant band can pull a mark far out, and the centre too.", "The U lowers the filled states of the shell that it acts on and raises the empty ones, so these figures depend on its size.", "The shares of the highest filled and the lowest empty state are means over any states that are degenerate with them. Those within 0.3 eV can differ, since a flatter band nearby can outweigh that state.", "The rest of the states lies in shells that aren't named, such as most elements' outer s, or in no orbital, as between the atoms. Most metals' empty p shells aren't projected on, so their neighbours' counts and shares take in part of that weight.", "The remaining notes are on the crystal's structure and ground state.", "In our tests on oxides, the gap in r²SCAN with a U missed measured ones by 0.5 eV on average, and was about as often too wide as too narrow.", "r²SCAN+U can choose the wrong magnetic order, or give one to a crystal that really has none."], "caution": "The crystal's structure or ground state is in some doubt; see the notes after the results.", "structure": {"cell": {"a": 6.566, "b": 7.386, "c": 12.002, "alpha": 106.08, "beta": 94.97, "gamma": 93.71}, "sites": [["Mn", "2i", 0.0365, 0.1076, 0.1656], ["Mn", "2i", 0.1212, 0.3249, 0.4495], ["Mn", "2i", 0.1869, 0.4948, 0.7341], ["Mn", "2i", 0.2485, 0.7398, 0.0317], ["Si", "2i", 0.1652, 0.0622, 0.6492], ["Si", "2i", 0.2255, 0.2727, 0.9161], ["Si", "2i", 0.2956, 0.5408, 0.2549], ["Si", "2i", 0.381, 0.7274, 0.5177], ["Si", "2i", 0.4873, 0.2005, 0.1219], ["O", "2i", 0.0269, 0.0847, 0.343], ["O", "2i", 0.0358, 0.1731, 0.9614], ["O", "2i", 0.0987, 0.4021, 0.2637], ["O", "2i", 0.1113, 0.242, 0.6047], ["O", "2i", 0.1807, 0.5941, 0.545], ["O", "2i", 0.2037, 0.4846, 0.9112], ["O", "2i", 0.2549, 0.6447, 0.1566], ["O", "2i", 0.2705, 0.8272, 0.8912], ["O", "2i", 0.2629, 0.1494, 0.7857], ["O", "2i", 0.3304, 0.943, 0.5754], ["O", "2i", 0.3335, 0.0356, 0.1346], ["O", "2i", 0.3722, 0.6923, 0.3782], ["O", "2i", 0.3997, 0.3108, 0.4296], ["O", "2i", 0.4321, 0.2582, 0.9993], ["O", "2i", 0.4881, 0.4025, 0.2249]], "relaxed_in": "r²SCAN+U (U = 1.7 eV on Mn)", "starting_structure": "a calculated one from the Materials Project"}, "values": {"filled_shells": {"Mn 3d": {"electrons_per_atom": 5.0, "centre_eV": -3.07, "lower_mark_eV": -5.8, "upper_mark_eV": -0.7}, "Si 3p": {"electrons_per_atom": 0.9, "centre_eV": -5.72, "lower_mark_eV": -8.1, "upper_mark_eV": -2.7}, "O 2p": {"electrons_per_atom": 5.2, "centre_eV": -4.05, "lower_mark_eV": -7.3, "upper_mark_eV": -1.6}}, "shares_within_0.3_eV_of_the_valence_band_top_percent": {"Mn 3d": 54, "O 2p": 41, "Si 3p": 1, "the rest": 4}, "shares_within_0.3_eV_of_the_conduction_band_bottom_percent": {"Mn 3d": 58, "O 2p": 32, "Si 3p": 2, "the rest": 8}, "shares_of_the_highest_filled_state_percent": {"Mn 3d": 52, "O 2p": 44, "Si 3p": 1, "the rest": 3}, "shares_of_the_lowest_empty_state_percent": {"Mn 3d": 59, "O 2p": 30, "Si 3p": 2, "the rest": 9}}, "ground_state": {"method": "r²SCAN+U", "program": "our DFT code", "energy_above_hull_meV_per_atom": 67, "magnetic_order": "antiferromagnetic", "kind_of_order_is_decided_in_this_method": false}, "notes_on_the_results": {"notes": ["The remaining notes are on the crystal's structure and ground state.", "The magnetic order is undecided, since the lowest states are too close to rank with confidence.", "The electrons with a U may settle in several states, and this is the lowest that a search found in this cell."]}, "run_times": {"this_property": ["Our DFT code, r²SCAN+U single point with density of states (96 atoms, 48 k-points, 216-point k-mesh for the density of states, spin-polarised): 36 min on 32 vCPUs (Intel Xeon)."]}}